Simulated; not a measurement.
{"formula": "Hf4Ni2SbP", "space_group": "Pm", "property": "orbital make-up of the electronic states", "method": {"name": "r²SCAN, with Löwdin's projections of the states", "program": "our DFT code", "known_error": "In our tests on 61 crystals, our DFT code and VASP agreed within 0.05 eV on a centre and 1 point on a share nine times in ten, but another choice of orbitals often changes a share by 10 to 60% of itself, and typically moves a centre by 0.1 eV, or by 0.3 for an early metal's d and 0.7 for a metal's p."}, "notes": ["Our DFT code projects the states on free atoms' orbitals, made orthogonal by Löwdin's method, and our own script averages over energy, so counts and shares are approximate.", "A shell's centre is the mean energy of the middle 80% of its filled states, over all its element's atoms, and its marks are the means around their 10% and 90% points. Its count includes its share of the bonds, so a formally empty shell has one too.", "Energies are from the Fermi level, and states are counted down to −12 eV, or −17 for Hf 5d, Sb 5s, Sb 5p and P 3p. A shell may have gaps between its marks, so its centre is a mean and needn't be a level. Weight in a distant band can pull a mark far out, and the centre too.", "Densities of states are of both spins, and are converged to about 5%, except beside narrow peaks and in dips. Those at the Fermi level are averaged over about 0.1 eV, so beside a steep edge they take in its tail.", "The rest of the states lies in shells that aren't named, such as most elements' outer s, or in no orbital, as between the atoms. Most metals' empty p shells aren't projected on, so their neighbours' counts and shares take in part of that weight.", "These states are calculated without spin–orbit coupling, which would split Hf 5d and Sb 5p."], "structure": {"cell": {"a": 5.335, "b": 3.658, "c": 7.656, "beta": 109.35}, "sites": [["Hf", "1a", 0, 0, 0], ["Hf", "1a", 0.4971, 0, 0.516], ["Hf", "1b", 0.0895, 0.5, 0.68], ["Hf", "1b", 0.5317, 0.5, 0.1252], ["Ni", "1a", 0.439, 0, 0.8681], ["Ni", "1b", 0.1724, 0.5, 0.2793], ["Sb", "1a", 0.9184, 0, 0.3684], ["P", "1b", 0.6483, 0.5, 0.7888]], "relaxed_in": "r²SCAN", "starting_structure": "a calculated one from the Open Quantum Materials Database"}, "values": {"filled_shells": {"Hf 5d": {"electrons_per_atom": 3.2, "centre_eV": -2.34, "lower_mark_eV": -6.3, "upper_mark_eV": -0.4}, "Ni 3d": {"electrons_per_atom": 8.8, "centre_eV": -2.44, "lower_mark_eV": -3.7, "upper_mark_eV": -1.3}, "Sb 5s": {"electrons_per_atom": 1.4, "centre_eV": -10.67, "lower_mark_eV": -11.6, "upper_mark_eV": -6.0}, "Sb 5p": {"electrons_per_atom": 3.7, "centre_eV": -4.1, "lower_mark_eV": -6.3, "upper_mark_eV": -1.2}, "P 3p": {"electrons_per_atom": 3.8, "centre_eV": -4.62, "lower_mark_eV": -6.5, "upper_mark_eV": -1.7}}, "states_at_the_fermi_level_per_eV_per_atom": 0.61, "mean_states_per_eV_per_atom_in_ranges_from_the_fermi_level": {"−1.5 to 0 eV": 0.7, "−0.3 to 0 eV": 0.58, "0 to 0.3 eV": 0.57, "0 to 1.5 eV": 0.51}, "shares_at_the_fermi_level_percent": {"Hf 5d": 64, "Ni 3d": 22, "Sb 5p": 3, "P 3p": 2, "the rest": 9}, "states_at_the_fermi_level_per_eV_per_atom_of_its_element": {"Hf 5d": 0.78, "Ni 3d": 0.55, "Sb 5s": 0.011, "Sb 5p": 0.14, "P 3p": 0.082}}, "ground_state": {"method": "r²SCAN", "program": "our DFT code", "energy_above_hull_meV_per_atom": 47, "magnetic_order": "none"}, "notes_on_the_results": {"notes": ["Within 1.5 eV of the Fermi level the density of states, per eV and atom and averaged over about 0.1 eV, is highest (0.95) at −0.70 eV. Within 1.5 eV of the Fermi level it is lowest (0.30) at the upper end of that range."]}, "run_times": {"this_property": ["Our DFT code, r²SCAN single point with density of states (8 atoms, 350 k-points, 2,106-point k-mesh for the density of states): 99 s on 16 vCPUs (Intel Xeon)."]}}